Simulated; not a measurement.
{"title": "O in place of As, by its depth in InAs(110)", "sort": "surface segregation", "process": "epitaxy on InAs from the vapour, or its doping, pretreatment or contamination", "equation": "O (deep) + As (shallow) → O (shallow) + As (deep)", "surface": "InAs(110): unreconstructed, and the face of cleavage rather than the usual one of growth. It is clean.", "series": [{"series": "surface segregation, as the dopant changes (its sublattice: anion sites; crystal: InAs; face: (110); cover: none)", "what_changes": "the dopant", "here": "O"}, {"series": "surface segregation, as the crystal changes (dopant: O; its sublattice: anion sites; face: (110); cover: none)", "what_changes": "the crystal", "here": "InAs"}], "method": {"slab": "The slab has 9 atomic layers, and was built at the bulk's r²SCAN+rVV10 lattice constants. Its lowest layer is held, as is the underside's ending of H. The top's reconstruction and cover were chosen, and weren't tested against others. The dopant was relaxed from the lattice's sites, and from those with four neighbours in the lattice also with one bond stretched. No other form, such as an interstitial, was searched for. For this record DFT relaxed all but the 24 held atoms of the slab's 120 (In₅₄As₅₃H₁₂O), in a periodic cell of 12.90 by 12.17 Å at 90° (1.57 nm²) that is 32.5 Å high.", "dft": "Plane-wave PAW DFT in our DFT code, with a cutoff of 540 eV (around which the plane waves fade out), a 2×2 mesh of k-points shifted from Γ by 0.5 and 0.5 of a step, Gaussian smearing of 0.02 eV and a dipole correction. Structures were converged on r²SCAN+rVV10's own forces, to 0.03 eV/Å unless a doubt says otherwise, by our optimiser, in which a learned potential only chooses the next point. Each energy is then a single point with a search for lower electronic states, magnetic ones included. The values in HSE06-D3(BJ), rev-vdW-DF2 and RPBE are such single points on r²SCAN+rVV10's structures, and not those methods' own minima or saddles. RPBE has no dispersion term, so can put a state that dispersion binds, as it does a large adsorbed molecule, far too high. The values on a finer k-mesh are single points on the same structures.", "search": "Each slab was relaxed by DFT from the built lattice, with no search for rebuilt forms, so a lower form may exist.", "warnings": "The optimiser's points go through the program's interface for dynamics, which can warn of a trajectory's energy whenever the search jumps to an unrelated structure. A real change of electronic state at a given structure shows against its single point, and is then listed as a doubt."}, "known_errors": ["This sort of step missed our check against measurements. Against 6 measured segregation enthalpies on Si(001) and Ge(001), r²SCAN+rVV10 was off by 0.29 eV on average (53% of their mean size), and too low in 4. On the same structures the error was 0.30 eV (53%) in HSE06-D3(BJ), 0.26 eV (47%) in rev-vdW-DF2, 0.28 eV (51%) in RPBE. Of 9 differences over 0.3 eV between those cases, r²SCAN+rVV10 had the right sign in 8, and was off by 0.39 eV (72%) on average. The references are all one laboratory's, from growth that may not have reached equilibrium, and no compound was checked.", "On our structures, mostly of non-metals, VASP's single points repeated 133 of r²SCAN+rVV10's barriers to 0.008 eV on average (1% of their mean size), and 159 reaction energies to 0.012 eV (1%). A finer k-mesh moved such values by under 0.01 eV on average (under 1%), and by 0.17 eV at most.", "Segregation energies can depend more on the k-mesh than that average, where the dopant gives a carrier. A dopant can also give its carrier to the surface's own states, and its energy then needn't have levelled off by the deep reference's layer.", "Energies are electronic ones, extrapolated to no smearing, with no zero-point, thermal or entropy terms and no spin–orbit coupling. They hold for this slab and coverage, and the slab's size wasn't varied for this case."], "values": [{"quantity": "segregation energy to the top atomic layer", "definition": "The neutral slab's energy with the O atom there, less that with it in the sixth atomic layer, so it's negative where the shallower site is favoured. There is one O atom to 157 Å² of the face, so neither state is the dilute bulk's.", "eV": {"r²SCAN+rVV10": -0.67, "HSE06-D3(BJ)": -0.84, "rev-vdW-DF2": -0.48, "RPBE": -0.51, "r²SCAN+rVV10 on a finer k-mesh": -0.6}, "agreement": "The slab's 3 methods with dispersion agree on the sign, and span 0.36 eV, or 54% of r²SCAN+rVV10's value. RPBE, without dispersion, has the same sign as r²SCAN+rVV10."}, {"quantity": "segregation energy to the second atomic layer", "definition": "As for the value before, at this site.", "eV": {"r²SCAN+rVV10": -0.21, "HSE06-D3(BJ)": -0.25, "rev-vdW-DF2": -0.18, "RPBE": -0.19, "r²SCAN+rVV10 on a finer k-mesh": -0.2}, "agreement": "The slab's 3 methods with dispersion agree on the sign, and span 0.07 eV, or 33% of r²SCAN+rVV10's value. RPBE, without dispersion, has the same sign as r²SCAN+rVV10."}, {"quantity": "segregation energy to the third atomic layer", "definition": "As for the value before, at this site.", "eV": {"r²SCAN+rVV10": 0.08, "HSE06-D3(BJ)": 0.06, "rev-vdW-DF2": 0.08, "RPBE": 0.09, "r²SCAN+rVV10 on a finer k-mesh": 0.07}, "agreement": "The slab's 3 methods with dispersion agree on the sign, and span 0.02 eV. RPBE, without dispersion, has the same sign as r²SCAN+rVV10."}, {"quantity": "segregation energy to the fourth atomic layer", "definition": "As for the value before, at this site.", "eV": {"r²SCAN+rVV10": -0.05, "HSE06-D3(BJ)": -0.05, "rev-vdW-DF2": -0.04, "RPBE": -0.04, "r²SCAN+rVV10 on a finer k-mesh": -0.04}, "agreement": "The slab's 3 methods with dispersion agree on the sign, and span 0.01 eV. RPBE, without dispersion, has the same sign as r²SCAN+rVV10."}], "states": {"about": "All of these are r²SCAN+rVV10's, unless a key names another method. An atom's number is its place in the cell, and a bonded neighbour is any atom within about 1.3 times the sum of the covalent radii, which at a saddle can be a mere contact. Atoms' moments are Hirshfeld's. A slab's gap and edges are those of the whole thin slab at its k-points, surface states and underside included, so they aren't the material's own. Those points omit Γ, so they can overstate even the slab's gap, and serve only to compare states. The dipole is the whole cell's, and is positive where its positive end is on top.", "each": [{"state": "O in the top atomic layer", "formula": "In₅₄As₅₃H₁₂O", "forms_relaxed_by_dft": 1, "bonded_neighbours_Å": {"O4": "In8 2.11, In16 2.13, In7 2.25"}, "bader_charges_e": {"O4": -1.26}, "moments_muB": {"cell": 1.0, "In7": 0.39, "As6": 0.21}, "gap_eV": {"r²SCAN+rVV10": 0.59, "HSE06-D3(BJ)": 0.81}, "band_edges_from_the_vacuum_eV": {"r²SCAN+rVV10": {"highest_filled": -4.64, "lowest_empty": -4.05}, "HSE06-D3(BJ)": {"highest_filled": -4.67, "lowest_empty": -3.86}}, "dipole_e_Å": 0.16, "positions_Å": "O4 2.29 4.54 23.86; In7 0.36 5.52 24.47; In8 4.21 5.40 23.96; In16 2.16 2.97 22.42"}, {"state": "O in the second atomic layer", "formula": "In₅₄As₅₃H₁₂O", "forms_relaxed_by_dft": 2, "bonded_neighbours_Å": {"O20": "In8 2.23, In32 2.28, In22 2.32, In23 2.32"}, "bader_charges_e": {"O20": -1.27}, "moments_muB": {"cell": 1.0}, "gap_eV": {"r²SCAN+rVV10": 0.17, "HSE06-D3(BJ)": 0.35}, "band_edges_from_the_vacuum_eV": {"r²SCAN+rVV10": {"highest_filled": -4.45, "lowest_empty": -4.27}, "HSE06-D3(BJ)": {"highest_filled": -4.43, "lowest_empty": -4.07}}, "dipole_e_Å": 0.08, "positions_Å": "In8 4.30 5.86 23.77; O20 4.30 7.47 22.23; In22 2.43 8.82 22.45; In23 6.18 8.82 22.45; In32 4.30 6.12 20.40"}, {"state": "O in the third atomic layer", "formula": "In₅₄As₅₃H₁₂O", "forms_relaxed_by_dft": 2, "bonded_neighbours_Å": {"O28": "In40 2.27, In16 2.31, In32 2.32, In31 2.32"}, "bader_charges_e": {"O28": -1.26}, "moments_muB": {"cell": 1.0}, "gap_eV": {"r²SCAN+rVV10": 0.16, "HSE06-D3(BJ)": 0.34}, "band_edges_from_the_vacuum_eV": {"r²SCAN+rVV10": {"highest_filled": -4.48, "lowest_empty": -4.32}, "HSE06-D3(BJ)": {"highest_filled": -4.47, "lowest_empty": -4.12}}, "dipole_e_Å": 0.12, "positions_Å": "In16 2.15 3.15 22.16; O28 2.15 4.43 20.24; In31 0.25 5.76 20.24; In32 4.05 5.76 20.24; In40 2.15 3.11 18.39"}, {"state": "O in the fourth atomic layer", "formula": "In₅₄As₅₃H₁₂O", "forms_relaxed_by_dft": 2, "bonded_neighbours_Å": {"O44": "In56 2.28, In32 2.29, In47 2.31, In46 2.31"}, "bader_charges_e": {"O44": -1.26}, "moments_muB": {"cell": 1.0}, "gap_eV": {"r²SCAN+rVV10": 0.15, "HSE06-D3(BJ)": 0.33}, "band_edges_from_the_vacuum_eV": {"r²SCAN+rVV10": {"highest_filled": -4.52, "lowest_empty": -4.37}, "HSE06-D3(BJ)": {"highest_filled": -4.51, "lowest_empty": -4.18}}, "dipole_e_Å": 0.08, "positions_Å": "In32 4.30 6.15 19.93; O44 4.30 7.49 18.08; In46 2.40 8.81 18.13; In47 6.20 8.81 18.13; In56 4.30 6.15 16.24"}, {"state": "O in the sixth atomic layer", "formula": "In₅₄As₅₃H₁₂O", "forms_relaxed_by_dft": 2, "bonded_neighbours_Å": {"O68": "In80 2.28, In56 2.29, In70 2.32, In71 2.32"}, "bader_charges_e": {"O68": -1.26}, "moments_muB": {"cell": 1.0}, "gap_eV": {"r²SCAN+rVV10": 0.16, "HSE06-D3(BJ)": 0.34}, "band_edges_from_the_vacuum_eV": {"r²SCAN+rVV10": {"highest_filled": -4.52, "lowest_empty": -4.36}, "HSE06-D3(BJ)": {"highest_filled": -4.5, "lowest_empty": -4.16}}, "dipole_e_Å": 0.09, "positions_Å": "In56 4.30 6.15 15.67; O68 4.30 7.47 13.80; In70 2.40 8.80 13.81; In71 6.20 8.80 13.81; In80 4.30 6.14 11.94"}]}, "run_times": ["r²SCAN+rVV10 relaxation in our DFT code, with the learned potential PET-MAD choosing the steps, 9 runs (120 atoms): 474 to 1,841 s each on 32 vCPUs (AMD EPYC, Intel Xeon).", "r²SCAN+rVV10 single point in our DFT code, with a search for lower electronic states, 13 runs (120 atoms): 285 to 951 s each on 32 vCPUs (AMD EPYC, Intel Xeon).", "rev-vdW-DF2 single point in our DFT code, with a search for lower electronic states, 5 runs (120 atoms): 251 to 952 s each on 32 vCPUs (AMD EPYC, Intel Xeon).", "RPBE single point in our DFT code, with a search for lower electronic states, 5 runs (120 atoms): 216 to 1,078 s each on 32 vCPUs (AMD EPYC, Intel Xeon).", "HSE06-D3(BJ) single point in our DFT code, with a search for lower electronic states, 5 runs (120 atoms): 45 to 60 s each on one H100.", "r²SCAN+rVV10 single point in our DFT code, with a search for lower electronic states (120 atoms): 867 s on 60 vCPUs (Intel Xeon).", "a run of our DFT code that needed more memory, 4 runs (120 atoms): 728 to 1,042 s each on 60 vCPUs (AMD EPYC)."]}